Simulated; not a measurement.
{"formula": "SrFe(PO4)F2", "space_group": "P2_1/c", "property": "relaxed structure and formation energy", "method": {"name": "r²SCAN+U (U = 2.5 eV on Fe)", "program": "dft", "known_error": "On oxides and halides with a U in our tests, it missed measured formation enthalpies by 0.03 eV per atom and volumes by 1% on average. Its competing phases and elements may have used any of our builds. Put on one zero, their energies agreed within 0.13 meV per atom in nine of ten, but about one magnetic run in fifty ended in another state."}, "notes": ["A learned potential took the relaxation's first steps, and DFT finished it. No distortion of lower symmetry was looked for, except any that an order of spins or orbitals brings, so the crystal may be unstable against one.", "The hull is built from a list of measured and predicted phases of these elements, in the same method. Most of those were relaxed by a learned potential and then loosely by DFT, which in a few left the potential's cell as it was.", "The energies of the metals with a U, and of O₂, F₂ and Cl₂, each have a shift that is fitted to measured formation enthalpies.", "In our tests on fluorides of Cr and Co, the method favoured the metal's higher valence by about 0.2 eV per metal atom, which bears on the energy above the hull.", "A label such as Fe1 counts that element's sites, in the structure's order.", "Our list of phases has no other structure of this formula, so none was compared.", "Its gap is called direct or indirect in the zone of the magnetic cell, which is twice as large as the crystal's primitive cell and folds its bands.", "In our tests on oxides, the gap in r²SCAN with a U missed measured ones by 0.5 eV on average, and was about as often too wide as too narrow.", "r²SCAN+U can choose the wrong magnetic order, or give one to a crystal that really has none."], "values": {"formation_energy_eV_per_atom": -2.898, "energy_above_hull_meV_per_atom": 0, "band_gap_eV": 2.49, "gap_is_direct": true, "least_direct_gap_eV": 2.49, "density_g_per_cm3": 4.19, "volume_Å3_per_atom": 12.16, "magnetic_order": "antiferromagnetic", "kind_of_order_is_decided_in_this_method": true, "net_moment_μB_per_formula_unit": 0.0, "dimensions_of_bonding": 3, "is_polar": false, "nearest_neighbours_Å": {"P–O": 1.51, "Fe–O": 1.93, "Fe–F": 1.94, "Sr–F": 2.53}, "neighbours": {"Sr": "3 F (1 at 2.53, 1 at 2.55 and 1 at 2.57 Å) and 7 O at 2.61 to 2.91 Å [2 more O at 3.47 to 3.57 Å]", "Fe1": "4 O (2 at 1.93 and 2 at 2.05 Å) and 2 F at 2.00 Å [FeO₄F₂ octahedron, angles 83 to 97°]", "Fe2": "4 F (2 at 1.94 and 2 at 1.96 Å) and 2 O at 1.98 Å [FeF₄O₂ octahedron, angles 85 to 95°]", "P": "4 O at 1.51 to 1.57 Å", "O1 and O4": "1 P at 1.54 to 1.55 Å, 1 Fe at 1.93 to 1.98 Å (P–O–Fe 122 to 142°) and 1 Sr at 2.85 to 2.89 Å", "O2": "1 P at 1.51 Å and 3 Sr (1 at 2.69, 1 at 2.88 and 1 at 2.91 Å)", "O3": "1 P at 1.57 Å, 1 Fe at 2.05 Å (P–O–Fe 126°) and 2 Sr at 2.61 and 2.78 Å", "F1": "2 Fe at 1.96 and 2.00 Å (126° apart) and 1 Sr at 2.53 Å", "F2": "1 Fe at 1.94 Å and 2 Sr at 2.55 and 2.57 Å"}, "shortest_distances_of_other_pairs_Å": {"Fe–Fe": 3.52, "Sr–Fe": 3.79}, "lowest_mixture_of_other_formulas": [{"formula": "FePO4", "space_group": "P-1", "share_of_atoms": 0.667, "formation_energy_eV_per_atom": -2.197, "structure_is_from": "the Materials Project"}, {"formula": "SrF2", "space_group": "Fm-3m", "share_of_atoms": 0.333, "formation_energy_eV_per_atom": -4.254, "structure_is_from": "the Materials Project"}], "energy_above_that_mixture_meV_per_atom": -15}, "measured": ["Measured at an unlisted temperature: a = 5.207 Å, b = 12.216 Å, c = 7.755 Å and β = 117.86° (European Journal of Solid State Inorganic Chemistry 34, 391, 1997; COD 1000430). The relaxed volume is 0.4% larger. In the measured cell, the relaxed fractional coordinates put every atom within 0.03 Å of its measured place.", "Measured: volume 12.12 Å³/atom (diffraction)."], "structure": {"cell": {"a": 5.212, "b": 12.235, "c": 7.761, "beta": 117.8}, "sites": [["Sr", "4e", 0.1458, 0.2056, 0.6877], ["Fe", "2a", 0, 0, 0], ["Fe", "2d", 0.5, 0, 0.5], ["P", "4e", 0.3691, 0.6153, 0.3044], ["O", "4e", 0.2213, 0.6026, 0.4345], ["O", "4e", 0.2638, 0.7195, 0.1869], ["O", "4e", 0.2964, 0.1224, 0.0566], ["O", "4e", 0.3146, 0.5144, 0.1715], ["F", "4e", 0.1621, 0.5585, 0.7714], ["F", "4e", 0.3304, 0.1454, 0.4473]], "relaxed_in": "r²SCAN+U (U = 2.5 eV on Fe)", "before_relaxation": {"source": "a measured one from the Crystallography Open Database", "space_group": "P2_1/c", "cell": {"a": 5.207, "b": 12.216, "c": 7.755, "beta": 117.86}, "sites": [["Sr", "4e", 0.149, 0.204, 0.6895], ["Fe", "2a", 0, 0, 0], ["Fe", "2d", 0.5, 0, 0.5], ["P", "4e", 0.3701, 0.6155, 0.3051], ["O", "4e", 0.2253, 0.6013, 0.4367], ["O", "4e", 0.2636, 0.7204, 0.1898], ["O", "4e", 0.2945, 0.1224, 0.0575], ["O", "4e", 0.3141, 0.5157, 0.1701], ["F", "4e", 0.1628, 0.5586, 0.771], ["F", "4e", 0.3323, 0.1451, 0.4483]]}}, "notes_on_the_results": {"notes": ["Through its 7 O and 3 F, Sr shares faces with 2 Sr, edges with 3 Fe and 2 P, and corners with 4 Sr, 2 Fe and 3 P. Through its 4 O and 2 F, Fe1 shares edges with 4 Sr, and corners with 2 Fe (Fe–F–Fe 126°) and 4 P. Through its 2 O and 4 F, Fe2 shares edges with 2 Sr, and corners with 4 Sr, 2 Fe (Fe–F–Fe 126°) and 2 P. Through its 4 O, P shares edges with 2 Sr, and corners with 3 Sr and 3 Fe.", "The formation energy is relative to fcc Sr (ferromagnetic in r²SCAN, unlike the real metal; the moments lower that metal by about 8 meV per Sr atom), Fe's fitted energy, black P (measured enthalpies usually start from red P or else from white P, which lies higher), O₂'s fitted energy and F₂'s fitted energy.", "The FePO₄ in the mixture lies 17 meV per atom below a measured form, which is in space group P3_121 (COD 1518115).", "The relaxed crystal is itself among the listed phases, one from the Materials Project, and the Materials Project or the COD lists a sample in its space group.", "Occupations of the d shells' natural orbitals, out of 1 for each spin, with U = 2.5 eV on Fe: Fe1, majority 1.00 × 2, 0.99 × 3 and minority 0.25, 0.19, 0.12, 0.08, 0.05; Fe2, majority 1.00 × 2, 0.99 × 3 and minority 0.25, 0.19, 0.10, 0.07 × 2."]}, "run_times": {"relaxation_and_ground_state": ["The learned potential PET-OMat, first guess at the structure, which DFT may not use (36 atoms): 8 s on 4 vCPUs (AMD EPYC).", "r²SCAN+U single point, 2 runs (36 atoms, 20 k-points): 18 s (spin-polarised) and 26 s (light settings) on 4 vCPUs (AMD EPYC).", "r²SCAN+U single point, 28 runs (spin-polarised): from 8 s (36 atoms, 20 k-points, light settings) to 99 s (72 atoms, 54 k-points) on 16 vCPUs, summing to 11 min.", "r²SCAN+U single point (36 atoms, 105 k-points, spin-polarised): 4 s on one H100 GPU.", "r²SCAN+U relaxation, 4 runs (spin-polarised): from 24 s (36 atoms, 20 k-points, 6 steps) to 1.7 min (72 atoms, 12 k-points, 7 steps) on 16 vCPUs (AMD EPYC), summing to 3.0 min.", "r²SCAN+U single point with band energies, 3 runs (72 atoms, 54 k-points, spin-polarised): from 2.3 min (bands at 18 k-points) to 4.4 min (bands at 56 k-points) on 16 vCPUs (AMD EPYC), summing to 9.5 min.", "Together these used 6.4 vCPU-hours and 4 s of an H100."]}}